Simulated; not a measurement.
{"material": "amorphous B₁O₀.₉₁N₀.₃₉ on GaN", "family": "amorphous insulators on GaN and silicon carbide", "design": {"channel": "GaN", "host": "B", "guest": null, "share": 0.5, "nitrogen": 0.3}, "what": "one periodic stack of amorphous B₁O₀.₉₁N₀.₃₉ and GaN(0001), with two interfaces", "formula": "Ga120B63H18N147O63", "method": "Quenched from the melt with the learned potential PET-MAD, and partly relaxed in r²SCAN with the channel's inner planes held. The barriers use this stack's line-up, HSE06 edges for the channel, and dielectric-dependent PBE0 edges for the vibrating glass. The channel is two mirrored halves, whose backs are capped with hydrogen and face each other across a gap.", "check_against_measurements": {"summary": "Barriers for holes were compared with 18 photoemission values from three groups, mostly of simple oxides on GaN. A change of insulator within one group's values was 0.63 eV off, against 1.03 eV for predicting no change, but among the metal oxides alone it was hardly better than predicting no change. Barriers for electrons failed the same check (1.6 eV off, no better than no change), and oxynitrides, the interface's own dipole and the other properties are unchecked.", "properties": {"barrier for holes": {"bar": "missed, with an error in a change of 0.63 eV, where 0.5 was allowed and predicting no change gives 1.03", "least_change_taken_as_resolved": "0.65 eV"}}, "failed": {"barrier for electrons": "an error in a change of 1.63 eV, against a bar of 0.50 and 1.60 for predicting no change"}}, "known_limit": "Against 12 measured cases on GaN and SiC, ten of this method's conduction edges were within about 0.8 eV, as often high as low. MgO's was about 3 eV too low, and that of an oxide of Al and Ti 1.5 eV too high. So a change in the barrier for electrons between insulators was no better than predicting none.", "caveats": ["By our own rule, a cell is partly crystallised if its cations' strongest Bragg peak is over half a perfect crystal's. Glassy ones have 0.15 to 0.4 of it, and some lie between.", "The hybrid's gaps of these glasses can miss those of real films by about 2 eV either way. Silica's is 9.9 eV against a measured 8.9 (Afanas'ev and Stesmans, 2000), and MgO's barriers on GaN are 2.3 eV for holes and 0.1 for electrons, against a measured 1.2 and 2.8 (Supardan and colleagues, 2019)."], "quench_ps": 13.8, "partly_crystallised": false, "strongest_bragg_peak_of_the_cations": 0.174, "barriers_ev": {"electrons": 3.532, "holes": 1.414}, "r2scan_gap_at_one_k_point_ev": 1.353, "largest_force_left_ev_angstrom": 0.164, "structure_from_learned_potential": {"lattice_angstrom": [[9.567, 5.524, 0.0], [-9.567, 5.524, 0.0], [0.0, 0.0, 47.94]], "sites_fractional": [["Ga", 0.9843, 0.4886, 0.5826], ["Ga", 0.1618, 0.8274, 0.5835], ["Ga", 0.0025, 0.9992, 0.5858], ["Ga", 0.1705, 0.3341, 0.5839], ["Ga", 0.3288, 0.6648, 0.5844], ["Ga", 0.3308, 0.159, 0.5817], ["Ga", 0.4949, 0.4945, 0.5826], ["Ga", 0.6568, 0.8331, 0.5914], ["Ga", 0.5001, 0.9979, 0.5848], ["Ga", 0.6681, 0.3333, 0.5841], ["Ga", 0.8387, 0.6681, 0.5859], ["Ga", 0.8478, 0.172, 0.5883], ["N", 0.1569, 0.6579, 0.5716], ["N", 0.3322, 0.9946, 0.5704], ["N", 0.1675, 0.1651, 0.5712], ["N", 0.334, 0.5025, 0.5706], ["N", 0.4979, 0.8304, 0.572], ["N", 0.4974, 0.3257, 0.5702], ["N", 0.6664, 0.6687, 0.5753], ["N", 0.8296, 0.9945, 0.575], ["N", 0.6727, 0.1652, 0.574], ["N", 0.8264, 0.5012, 0.5695], ["N", 0.0012, 0.8351, 0.5708], ["N", 0.0039, 0.3332, 0.5706], ["Ga", 0.1653, 0.6654, 0.5308], ["Ga", 0.3335, 0.9989, 0.5301], ["Ga", 0.1661, 0.1661, 0.5305], ["Ga", 0.333, 0.5004, 0.5304], ["Ga", 0.5008, 0.8328, 0.5315], ["Ga", 0.5003, 0.3324, 0.53], ["Ga", 0.6678, 0.6688, 0.5326], ["Ga", 0.8318, 0.9987, 0.5329], ["Ga", 0.6684, 0.1666, 0.532], ["Ga", 0.8324, 0.5008, 0.53], ["Ga", 0.0001, 0.8337, 0.5307], ["Ga", 1.0, 0.3326, 0.5306], ["N", 0.0, 0.5, 0.5177], ["N", 0.1667, 0.8333, 0.5177], ["N", 0.0, 0.0, 0.5177], ["N", 0.1667, 0.3333, 0.5177], ["N", 0.3333, 0.6667, 0.5177], ["N", 0.3333, 0.1667, 0.5177], ["N", 0.5, 0.5, 0.5177], ["N", 0.6667, 0.8333, 0.5177], ["N", 0.5, 0.0, 0.5177], ["N", 0.6667, 0.3333, 0.5177], ["N", 0.8333, 0.6667, 0.5177], ["N", 0.8333, 0.1667, 0.5177], ["Ga", 0.0, 0.5, 0.4769], ["Ga", 0.1667, 0.8333, 0.4769], ["Ga", 0.0, 0.0, 0.4769], ["Ga", 0.1667, 0.3333, 0.4769], ["Ga", 0.3333, 0.6667, 0.4769], ["Ga", 0.3333, 0.1667, 0.4769], ["Ga", 0.5, 0.5, 0.4769], ["Ga", 0.6667, 0.8333, 0.4769], ["Ga", 0.5, 0.0, 0.4769], ["Ga", 0.6667, 0.3333, 0.4769], ["Ga", 0.8333, 0.6667, 0.4769], ["Ga", 0.8333, 0.1667, 0.4769], ["N", 0.1667, 0.6667, 0.4636], ["N", 0.3333, 1.0, 0.4636], ["N", 0.1667, 0.1667, 0.4636], ["N", 0.3333, 0.5, 0.4636], ["N", 0.5, 0.8333, 0.4636], ["N", 0.5, 0.3333, 0.4636], ["N", 0.6667, 0.6667, 0.4636], ["N", 0.8333, 1.0, 0.4636], ["N", 0.6667, 0.1667, 0.4636], ["N", 0.8333, 0.5, 0.4636], ["N", 0.0, 0.8333, 0.4636], ["N", 1.0, 0.3333, 0.4636], ["Ga", 0.1667, 0.6667, 0.4227], ["Ga", 0.3333, 1.0, 0.4227], ["Ga", 0.1667, 0.1667, 0.4227], ["Ga", 0.3333, 0.5, 0.4227], ["Ga", 0.5, 0.8333, 0.4227], ["Ga", 0.5, 0.3333, 0.4227], ["Ga", 0.6667, 0.6667, 0.4227], ["Ga", 0.8333, 1.0, 0.4227], ["Ga", 0.6667, 0.1667, 0.4227], ["Ga", 0.8333, 0.5, 0.4227], ["Ga", 0.0, 0.8333, 0.4227], ["Ga", 1.0, 0.3333, 0.4227], ["N", 0.0, 0.5, 0.4094], ["N", 0.1667, 0.8333, 0.4094], ["N", 0.0, 0.0, 0.4094], ["N", 0.1667, 0.3333, 0.4094], ["N", 0.3333, 0.6667, 0.4094], ["N", 0.3333, 0.1667, 0.4094], ["N", 0.5, 0.5, 0.4094], ["N", 0.6667, 0.8333, 0.4094], ["N", 0.5, 0.0, 0.4094], ["N", 0.6667, 0.3333, 0.4094], ["N", 0.8333, 0.6667, 0.4094], ["N", 0.8333, 0.1667, 0.4094], ["Ga", 0.0, 0.5, 0.3686], ["Ga", 0.1667, 0.8333, 0.3686], ["Ga", 0.0, 0.0, 0.3686], ["Ga", 0.1667, 0.3333, 0.3686], ["Ga", 0.3333, 0.6667, 0.3686], ["Ga", 0.3333, 0.1667, 0.3686], ["Ga", 0.5, 0.5, 0.3686], ["Ga", 0.6667, 0.8333, 0.3686], ["Ga", 0.5, 0.0, 0.3686], ["Ga", 0.6667, 0.3333, 0.3686], ["Ga", 0.8333, 0.6667, 0.3686], ["Ga", 0.8333, 0.1667, 0.3686], ["N", 0.1667, 0.6667, 0.3552], ["N", 0.3333, 1.0, 0.3552], ["N", 0.1667, 0.1667, 0.3552], ["N", 0.3333, 0.5, 0.3552], ["N", 0.5, 0.8333, 0.3552], ["N", 0.5, 0.3333, 0.3552], ["N", 0.6667, 0.6667, 0.3552], ["N", 0.8333, 1.0, 0.3552], ["N", 0.6667, 0.1667, 0.3552], ["N", 0.8333, 0.5, 0.3552], ["N", 0.0, 0.8333, 0.3552], ["N", 1.0, 0.3333, 0.3552], ["H", 0.3333, 1.0, 0.3339], ["H", 0.1667, 0.1667, 0.3339], ["H", 0.3333, 0.5, 0.3339], ["H", 0.5, 0.8333, 0.3339], ["H", 0.6667, 0.6667, 0.3339], ["H", 0.6667, 0.1667, 0.3339], ["H", 0.8333, 0.5, 0.3339], ["H", 0.0, 0.8333, 0.3339], ["H", 1.0, 0.3333, 0.3339], ["Ga", 0.0008, 0.5023, 0.008], ["Ga", 0.1762, 0.8336, 0.9995], ["Ga", 0.0018, 0.0004, 0.0066], ["Ga", 0.1615, 0.3286, 0.9984], ["Ga", 0.3387, 0.6672, 0.0025], ["Ga", 0.3394, 0.1803, 0.002], ["Ga", 0.493, 0.4856, 0.9936], ["Ga", 0.6707, 0.8341, 0.0021], ["Ga", 0.5111, 0.0037, 0.9989], ["Ga", 0.6636, 0.3406, 0.9994], ["Ga", 0.8334, 0.6643, 0.9974], ["Ga", 0.8357, 0.1699, 0.9998], ["N", 0.1692, 0.6671, 0.0152], ["N", 0.3407, 0.0064, 0.0109], ["N", 0.1669, 0.1659, 0.0152], ["N", 0.3318, 0.4943, 0.0116], ["N", 0.5044, 0.8363, 0.0147], ["N", 0.5036, 0.3377, 0.0161], ["N", 0.667, 0.6622, 0.0118], ["N", 0.836, 0.0017, 0.015], ["N", 0.6716, 0.1756, 0.0129], ["N", 0.8339, 0.5013, 0.014], ["N", 0.0046, 0.832, 0.0115], ["N", 0.0007, 0.3345, 0.0136], ["Ga", 0.1686, 0.668, 0.0557], ["Ga", 0.3355, 0.0018, 0.0534], ["Ga", 0.1683, 0.168, 0.0555], ["Ga", 0.3347, 0.4982, 0.0529], ["Ga", 0.5009, 0.8344, 0.0548], ["Ga", 0.5011, 0.3353, 0.0551], ["Ga", 0.6655, 0.6641, 0.0528], ["Ga", 0.8321, 0.9998, 0.0555], ["Ga", 0.667, 0.1686, 0.0536], ["Ga", 0.8306, 0.4995, 0.0549], ["Ga", 0.9998, 0.8308, 0.0541], ["Ga", 0.0004, 0.3316, 0.055], ["N", 0.0, 0.5, 0.0675], ["N", 0.1667, 0.8333, 0.0675], ["N", 0.0, 0.0, 0.0675], ["N", 0.1667, 0.3333, 0.0675], ["N", 0.3333, 0.6667, 0.0675], ["N", 0.3333, 0.1667, 0.0675], ["N", 0.5, 0.5, 0.0675], ["N", 0.6667, 0.8333, 0.0675], ["N", 0.5, 0.0, 0.0675], ["N", 0.6667, 0.3333, 0.0675], ["N", 0.8333, 0.6667, 0.0675], ["N", 0.8333, 0.1667, 0.0675], ["Ga", 0.0, 0.5, 0.1083], ["Ga", 0.1667, 0.8333, 0.1083], ["Ga", 0.0, 0.0, 0.1083], ["Ga", 0.1667, 0.3333, 0.1083], ["Ga", 0.3333, 0.6667, 0.1083], ["Ga", 0.3333, 0.1667, 0.1083], ["Ga", 0.5, 0.5, 0.1083], ["Ga", 0.6667, 0.8333, 0.1083], ["Ga", 0.5, 0.0, 0.1083], ["Ga", 0.6667, 0.3333, 0.1083], ["Ga", 0.8333, 0.6667, 0.1083], ["Ga", 0.8333, 0.1667, 0.1083], ["N", 0.1667, 0.6667, 0.1217], ["N", 0.3333, 1.0, 0.1217], ["N", 0.1667, 0.1667, 0.1217], ["N", 0.3333, 0.5, 0.1217], ["N", 0.5, 0.8333, 0.1217], ["N", 0.5, 0.3333, 0.1217], ["N", 0.6667, 0.6667, 0.1217], ["N", 0.8333, 1.0, 0.1217], ["N", 0.6667, 0.1667, 0.1217], ["N", 0.8333, 0.5, 0.1217], ["N", 0.0, 0.8333, 0.1217], ["N", 1.0, 0.3333, 0.1217], ["Ga", 0.1667, 0.6667, 0.1625], ["Ga", 0.3333, 1.0, 0.1625], ["Ga", 0.1667, 0.1667, 0.1625], ["Ga", 0.3333, 0.5, 0.1625], ["Ga", 0.5, 0.8333, 0.1625], ["Ga", 0.5, 0.3333, 0.1625], ["Ga", 0.6667, 0.6667, 0.1625], ["Ga", 0.8333, 1.0, 0.1625], ["Ga", 0.6667, 0.1667, 0.1625], ["Ga", 0.8333, 0.5, 0.1625], ["Ga", 0.0, 0.8333, 0.1625], ["Ga", 1.0, 0.3333, 0.1625], ["N", 0.0, 0.5, 0.1759], ["N", 0.1667, 0.8333, 0.1759], ["N", 0.0, 0.0, 0.1759], ["N", 0.1667, 0.3333, 0.1759], ["N", 0.3333, 0.6667, 0.1759], ["N", 0.3333, 0.1667, 0.1759], ["N", 0.5, 0.5, 0.1759], ["N", 0.6667, 0.8333, 0.1759], ["N", 0.5, 0.0, 0.1759], ["N", 0.6667, 0.3333, 0.1759], ["N", 0.8333, 0.6667, 0.1759], ["N", 0.8333, 0.1667, 0.1759], ["Ga", 0.0, 0.5, 0.2167], ["Ga", 0.1667, 0.8333, 0.2167], ["Ga", 0.0, 0.0, 0.2167], ["Ga", 0.1667, 0.3333, 0.2167], ["Ga", 0.3333, 0.6667, 0.2167], ["Ga", 0.3333, 0.1667, 0.2167], ["Ga", 0.5, 0.5, 0.2167], ["Ga", 0.6667, 0.8333, 0.2167], ["Ga", 0.5, 0.0, 0.2167], ["Ga", 0.6667, 0.3333, 0.2167], ["Ga", 0.8333, 0.6667, 0.2167], ["Ga", 0.8333, 0.1667, 0.2167], ["N", 0.1667, 0.6667, 0.2301], ["N", 0.3333, 1.0, 0.2301], ["N", 0.1667, 0.1667, 0.2301], ["N", 0.3333, 0.5, 0.2301], ["N", 0.5, 0.8333, 0.2301], ["N", 0.5, 0.3333, 0.2301], ["N", 0.6667, 0.6667, 0.2301], ["N", 0.8333, 1.0, 0.2301], ["N", 0.6667, 0.1667, 0.2301], ["N", 0.8333, 0.5, 0.2301], ["N", 0.0, 0.8333, 0.2301], ["N", 1.0, 0.3333, 0.2301], ["H", 0.3333, 1.0, 0.2513], ["H", 0.1667, 0.1667, 0.2513], ["H", 0.3333, 0.5, 0.2513], ["H", 0.5, 0.8333, 0.2513], ["H", 0.6667, 0.6667, 0.2513], ["H", 0.6667, 0.1667, 0.2513], ["H", 0.8333, 0.5, 0.2513], ["H", 0.0, 0.8333, 0.2513], ["H", 1.0, 0.3333, 0.2513], ["O", 0.3317, 0.5119, 0.702], ["B", 0.1275, 0.9633, 0.93], ["N", 0.338, 0.5482, 0.8967], ["B", 0.2663, 0.738, 0.9516], ["B", 0.5955, 0.7276, 0.956], ["B", 0.6949, 0.5055, 0.7695], ["O", 0.1118, 0.4297, 0.7814], ["N", 0.8998, 0.6846, 0.6227], ["N", 0.9999, 0.6617, 0.9177], ["O", 0.0611, 0.263, 0.8187], ["O", 0.1219, 0.6204, 0.8802], ["N", 0.2019, 0.1105, 0.9365], ["N", 0.5999, 0.8367, 0.6314], ["O", 0.0409, 0.3796, 0.6563], ["O", 0.9311, 0.1914, 0.6231], ["B", 0.2892, 0.2202, 0.8685], ["O", 0.8905, 0.167, 0.872], ["N", 0.1091, 0.2486, 0.9618], ["B", 0.1676, 0.0613, 0.6369], ["B", 0.2539, 0.5064, 0.7817], ["O", 0.7128, 0.9197, 0.8632], ["B", 0.5493, 0.3956, 0.6273], ["N", 0.2507, 0.7057, 0.9218], ["B", 0.6092, 0.4059, 0.7183], ["B", 0.1869, 0.1226, 0.7415], ["B", 0.6132, 0.1593, 0.8207], ["B", 0.0218, 0.3199, 0.7978], ["O", 0.187, 0.1157, 0.6631], ["B", 0.7295, 0.5036, 0.9464], ["O", 0.0481, 0.0804, 0.7426], ["O", 0.492, 0.097, 0.8349], ["O", 0.2977, 0.0762, 0.6248], ["B", 0.8102, 0.7654, 0.7758], ["N", 0.3124, 0.9291, 0.6975], ["N", 0.1858, 0.3382, 0.6231], ["B", 0.6151, 0.5899, 0.8497], ["B", 0.8524, 0.5671, 0.7323], ["B", 0.4265, 0.5911, 0.7456], ["B", 0.9894, 0.7396, 0.6925], ["N", 0.8467, 0.4335, 0.6618], ["O", 0.6056, 0.5264, 0.8746], ["O", 0.9926, 0.0327, 0.694], ["N", 0.7102, 0.4906, 0.7392], ["O", 0.1997, 0.8025, 0.9628], ["B", 0.8826, 0.5117, 0.8484], ["O", 0.7618, 0.8569, 0.7756], ["B", 0.0479, 0.2988, 0.6344], ["B", 0.481, 0.2939, 0.9528], ["O", 0.3247, 0.5984, 0.7602], ["O", 0.3281, 0.4826, 0.8017], ["O", 0.4715, 0.3216, 0.7237], ["O", 0.1688, 0.2685, 0.6961], ["O", 0.5334, 0.5961, 0.9582], ["N", 0.4505, 0.4257, 0.6205], ["O", 0.0114, 0.8632, 0.9429], ["O", 0.0055, 0.3852, 0.8946], ["O", 0.5124, 0.5161, 0.8306], ["B", 0.6966, 0.0076, 0.9587], ["O", 0.455, 0.1932, 0.9325], ["O", 0.482, 0.8881, 0.6684], ["B", 0.8562, 0.7317, 0.6461], ["B", 0.2288, 0.8006, 0.7998], ["O", 0.3363, 0.1307, 0.8756], ["B", 0.3192, 0.3894, 0.6352], ["O", 0.3999, 0.8601, 0.8451], ["B", 0.0365, 0.482, 0.8736], ["O", 0.7172, 0.6277, 0.7803], ["O", 0.8914, 0.5871, 0.7031], ["O", 0.1393, 0.7664, 0.7784], ["B", 0.2986, 0.4357, 0.8786], ["B", 0.2092, 0.9352, 0.7128], ["O", 0.6573, 0.4063, 0.6918], ["N", 0.4567, 0.9708, 0.6237], ["N", 0.9219, 0.9735, 0.8498], ["B", 0.7872, 0.3978, 0.6341], ["B", 0.8469, 0.0368, 0.8626], ["B", 0.7662, 0.1369, 0.7859], ["B", 0.3204, 0.9583, 0.6266], ["B", 0.5118, 0.8955, 0.639], ["B", 0.3199, 0.1027, 0.9253], ["O", 0.2634, 0.7037, 0.8092], ["B", 0.9534, 0.2434, 0.8955], ["O", 0.7261, 0.7194, 0.8438], ["O", 0.4558, 0.486, 0.752], ["B", 0.9599, 0.7194, 0.9413], ["N", 0.7365, 0.5018, 0.9161], ["N", 0.6492, 0.3633, 0.6249], ["B", 0.9524, 0.0204, 0.7214], ["B", 0.0141, 0.7346, 0.7684], ["B", 0.3928, 0.9629, 0.8307], ["O", 0.9507, 0.8114, 0.7739], ["N", 0.6782, 0.8639, 0.9605], ["B", 0.6235, 0.7549, 0.6527], ["B", 0.7806, 0.9545, 0.7559], ["N", 0.838, 0.1299, 0.9614], ["O", 0.0493, 0.0051, 0.6229], ["B", 0.2767, 0.3928, 0.6864], ["O", 0.3469, 0.3438, 0.8822], ["O", 0.5083, 0.6898, 0.7255], ["B", 0.4242, 0.5595, 0.821], ["N", 0.3627, 0.2946, 0.9674], ["B", 0.4633, 0.6349, 0.6991], ["O", 0.34, 0.6898, 0.9652], ["B", 0.3624, 0.7421, 0.8299], ["B", 0.3974, 0.9112, 0.6829], ["B", 0.7347, 0.4101, 0.8117], ["O", 0.2394, 0.0478, 0.7293], ["N", 0.192, 0.821, 0.6253], ["N", 0.167, 0.1722, 0.8511], ["N", 0.847, 0.6272, 0.9593], ["O", 0.9531, 0.6191, 0.7515], ["B", 0.9711, 0.1863, 0.9476], ["O", 0.7352, 0.7328, 0.6505], ["B", 0.0675, 0.0232, 0.8534], ["B", 0.9957, 0.4738, 0.6548], ["O", 0.2922, 0.932, 0.8109], ["B", 0.143, 0.2829, 0.8412], ["O", 0.2055, 0.4078, 0.8561], ["O", 0.6993, 0.2956, 0.8272], ["O", 0.4346, 0.675, 0.8339], ["O", 0.8329, 0.5331, 0.8231], ["B", 0.3038, 0.6289, 0.9089], ["N", 0.2348, 0.9623, 0.9111], ["O", 0.973, 0.4598, 0.8479], ["O", 0.0718, 0.8202, 0.7132], ["O", 0.297, 0.6572, 0.6226], ["N", 0.6221, 0.3914, 0.9631], ["O", 0.7638, 0.0635, 0.7628], ["O", 0.671, 0.3971, 0.7863], ["B", 0.7812, 0.8526, 0.8515], ["O", 0.816, 0.9435, 0.7287], ["O", 0.8753, 0.3941, 0.6148], ["N", 0.9747, 0.7686, 0.6652], ["O", 0.5815, 0.0194, 0.9631], ["B", 0.8749, 0.5649, 0.9036], ["O", 0.1102, 0.9367, 0.8661], ["O", 0.9686, 0.18, 0.9184], ["B", 0.126, 0.674, 0.9066], ["B", 0.0304, 0.7203, 0.6402], ["O", 0.2753, 0.2499, 0.7536], ["N", 0.0787, 0.6159, 0.647], ["B", 0.3993, 0.351, 0.7434], ["B", 0.2201, 0.223, 0.9542], ["O", 0.5343, 0.6881, 0.6751], ["B", 0.2266, 0.0004, 0.883], ["B", 0.2043, 0.6921, 0.6315], ["O", 0.3449, 0.4013, 0.6629], ["O", 0.8825, 0.26, 0.792], ["B", 0.7936, 0.471, 0.6842], ["B", 0.1147, 0.1389, 0.6835], ["O", 0.645, 0.0891, 0.801], ["B", 0.7044, 0.5098, 0.8872], ["N", 0.8358, 0.5339, 0.8745]]}, "structure_after_r2scan": {"lattice_angstrom": [[9.567, 5.524, 0.0], [-9.567, 5.524, 0.0], [0.0, 0.0, 47.94]], "sites_fractional": [["Ga", 0.9832, 0.489, 0.583], ["Ga", 0.1617, 0.8284, 0.5839], ["Ga", 0.0023, 1.0, 0.5856], ["Ga", 0.1703, 0.3349, 0.5846], ["Ga", 0.3282, 0.6654, 0.5847], ["Ga", 0.33, 0.16, 0.5825], ["Ga", 0.4952, 0.4957, 0.5833], ["Ga", 0.6566, 0.8335, 0.5908], ["Ga", 0.4992, 0.9985, 0.5849], ["Ga", 0.668, 0.3341, 0.5847], ["Ga", 0.8386, 0.6689, 0.586], ["Ga", 0.8477, 0.173, 0.5885], ["N", 0.1561, 0.6587, 0.5717], ["N", 0.3317, 0.996, 0.5706], ["N", 0.1677, 0.1666, 0.5712], ["N", 0.3341, 0.5032, 0.571], ["N", 0.497, 0.8312, 0.5719], ["N", 0.4973, 0.3266, 0.5707], ["N", 0.666, 0.6691, 0.575], ["N", 0.8299, 0.9957, 0.5748], ["N", 0.6723, 0.1661, 0.5741], ["N", 0.8257, 0.5013, 0.5695], ["N", 0.0016, 0.8359, 0.5707], ["N", 0.0041, 0.3343, 0.5707], ["Ga", 0.165, 0.6653, 0.531], ["Ga", 0.3333, 0.9992, 0.5304], ["Ga", 0.1663, 0.1664, 0.5308], ["Ga", 0.333, 0.5005, 0.5308], ["Ga", 0.5005, 0.8329, 0.5315], ["Ga", 0.5002, 0.3324, 0.5304], ["Ga", 0.6677, 0.6687, 0.5327], ["Ga", 0.8319, 0.9989, 0.5329], ["Ga", 0.6685, 0.1668, 0.5322], ["Ga", 0.8323, 0.5008, 0.5301], ["Ga", 0.0002, 0.8338, 0.5308], ["Ga", 0.0002, 0.3329, 0.5308], ["N", 0.0, 0.5, 0.5177], ["N", 0.1667, 0.8333, 0.5177], ["N", 0.0, 0.0, 0.5177], ["N", 0.1667, 0.3333, 0.5177], ["N", 0.3333, 0.6667, 0.5177], ["N", 0.3333, 0.1667, 0.5177], ["N", 0.5, 0.5, 0.5177], ["N", 0.6667, 0.8333, 0.5177], ["N", 0.5, 0.0, 0.5177], ["N", 0.6667, 0.3333, 0.5177], ["N", 0.8333, 0.6667, 0.5177], ["N", 0.8333, 0.1667, 0.5177], ["Ga", 0.0, 0.5, 0.4769], ["Ga", 0.1667, 0.8333, 0.4769], ["Ga", 0.0, 0.0, 0.4769], ["Ga", 0.1667, 0.3333, 0.4769], ["Ga", 0.3333, 0.6667, 0.4769], ["Ga", 0.3333, 0.1667, 0.4769], ["Ga", 0.5, 0.5, 0.4769], ["Ga", 0.6667, 0.8333, 0.4769], ["Ga", 0.5, 0.0, 0.4769], ["Ga", 0.6667, 0.3333, 0.4769], ["Ga", 0.8333, 0.6667, 0.4769], ["Ga", 0.8333, 0.1667, 0.4769], ["N", 0.1667, 0.6667, 0.4636], ["N", 0.3333, 1.0, 0.4636], ["N", 0.1667, 0.1667, 0.4636], ["N", 0.3333, 0.5, 0.4636], ["N", 0.5, 0.8333, 0.4636], ["N", 0.5, 0.3333, 0.4636], ["N", 0.6667, 0.6667, 0.4636], ["N", 0.8333, 1.0, 0.4636], ["N", 0.6667, 0.1667, 0.4636], ["N", 0.8333, 0.5, 0.4636], ["N", 0.0, 0.8333, 0.4636], ["N", 1.0, 0.3333, 0.4636], ["Ga", 0.1667, 0.6667, 0.4227], ["Ga", 0.3333, 1.0, 0.4227], ["Ga", 0.1667, 0.1667, 0.4227], ["Ga", 0.3333, 0.5, 0.4227], ["Ga", 0.5, 0.8333, 0.4227], ["Ga", 0.5, 0.3333, 0.4227], ["Ga", 0.6667, 0.6667, 0.4227], ["Ga", 0.8333, 1.0, 0.4227], ["Ga", 0.6667, 0.1667, 0.4227], ["Ga", 0.8333, 0.5, 0.4227], ["Ga", 0.0, 0.8333, 0.4227], ["Ga", 1.0, 0.3333, 0.4227], ["N", 0.0, 0.5, 0.4094], ["N", 0.1667, 0.8333, 0.4094], ["N", 0.0, 0.0, 0.4094], ["N", 0.1667, 0.3333, 0.4094], ["N", 0.3333, 0.6667, 0.4094], ["N", 0.3333, 0.1667, 0.4094], ["N", 0.5, 0.5, 0.4094], ["N", 0.6667, 0.8333, 0.4094], ["N", 0.5, 0.0, 0.4094], ["N", 0.6667, 0.3333, 0.4094], ["N", 0.8333, 0.6667, 0.4094], ["N", 0.8333, 0.1667, 0.4094], ["Ga", 0.0, 0.5, 0.3686], ["Ga", 0.1667, 0.8333, 0.3686], ["Ga", 0.0, 0.0, 0.3686], ["Ga", 0.1667, 0.3333, 0.3686], ["Ga", 0.3333, 0.6667, 0.3686], ["Ga", 0.3333, 0.1667, 0.3686], ["Ga", 0.5, 0.5, 0.3686], ["Ga", 0.6667, 0.8333, 0.3686], ["Ga", 0.5, 0.0, 0.3686], ["Ga", 0.6667, 0.3333, 0.3686], ["Ga", 0.8333, 0.6667, 0.3686], ["Ga", 0.8333, 0.1667, 0.3686], ["N", 0.1667, 0.6667, 0.3552], ["N", 0.3333, 1.0, 0.3552], ["N", 0.1667, 0.1667, 0.3552], ["N", 0.3333, 0.5, 0.3552], ["N", 0.5, 0.8333, 0.3552], ["N", 0.5, 0.3333, 0.3552], ["N", 0.6667, 0.6667, 0.3552], ["N", 0.8333, 1.0, 0.3552], ["N", 0.6667, 0.1667, 0.3552], ["N", 0.8333, 0.5, 0.3552], ["N", 0.0, 0.8333, 0.3552], ["N", 1.0, 0.3333, 0.3552], ["H", 0.3333, 1.0, 0.3339], ["H", 0.1667, 0.1667, 0.3339], ["H", 0.3333, 0.5, 0.3339], ["H", 0.5, 0.8333, 0.3339], ["H", 0.6667, 0.6667, 0.3339], ["H", 0.6667, 0.1667, 0.3339], ["H", 0.8333, 0.5, 0.3339], ["H", 0.0, 0.8333, 0.3339], ["H", 1.0, 0.3333, 0.3339], ["Ga", 0.0001, 0.5042, 0.0074], ["Ga", 0.1744, 0.8348, 0.9993], ["Ga", 0.0014, 0.0024, 0.0056], ["Ga", 0.161, 0.3309, 0.9984], ["Ga", 0.3373, 0.6691, 0.0014], ["Ga", 0.3386, 0.1819, 0.0017], ["Ga", 0.491, 0.486, 0.9931], ["Ga", 0.6703, 0.8353, 0.0013], ["Ga", 0.5104, 0.0047, 0.9986], ["Ga", 0.6627, 0.3421, 0.9991], ["Ga", 0.8328, 0.6663, 0.9974], ["Ga", 0.8348, 0.1712, 0.9992], ["N", 0.1688, 0.6687, 0.015], ["N", 0.3401, 0.0078, 0.0108], ["N", 0.1665, 0.1677, 0.015], ["N", 0.3312, 0.4968, 0.0114], ["N", 0.5037, 0.8371, 0.0144], ["N", 0.5029, 0.3389, 0.0161], ["N", 0.6659, 0.6639, 0.0117], ["N", 0.8354, 0.0029, 0.0146], ["N", 0.6714, 0.1768, 0.0128], ["N", 0.8328, 0.5023, 0.0139], ["N", 0.004, 0.8341, 0.0118], ["N", 0.9996, 0.3358, 0.0135], ["Ga", 0.1686, 0.6681, 0.0554], ["Ga", 0.3357, 0.0021, 0.0531], ["Ga", 0.168, 0.1678, 0.0552], ["Ga", 0.3347, 0.499, 0.0526], ["Ga", 0.5008, 0.8344, 0.0544], ["Ga", 0.501, 0.3353, 0.0549], ["Ga", 0.6652, 0.6645, 0.0526], ["Ga", 0.8321, 0.9998, 0.0551], ["Ga", 0.667, 0.1688, 0.0534], ["Ga", 0.8304, 0.4995, 0.0547], ["Ga", 0.9998, 0.8314, 0.0539], ["Ga", 0.0001, 0.3318, 0.0547], ["N", 0.0, 0.5, 0.0675], ["N", 0.1667, 0.8333, 0.0675], ["N", 0.0, 0.0, 0.0675], ["N", 0.1667, 0.3333, 0.0675], ["N", 0.3333, 0.6667, 0.0675], ["N", 0.3333, 0.1667, 0.0675], ["N", 0.5, 0.5, 0.0675], ["N", 0.6667, 0.8333, 0.0675], ["N", 0.5, 0.0, 0.0675], ["N", 0.6667, 0.3333, 0.0675], ["N", 0.8333, 0.6667, 0.0675], ["N", 0.8333, 0.1667, 0.0675], ["Ga", 0.0, 0.5, 0.1083], ["Ga", 0.1667, 0.8333, 0.1083], ["Ga", 0.0, 0.0, 0.1083], ["Ga", 0.1667, 0.3333, 0.1083], ["Ga", 0.3333, 0.6667, 0.1083], ["Ga", 0.3333, 0.1667, 0.1083], ["Ga", 0.5, 0.5, 0.1083], ["Ga", 0.6667, 0.8333, 0.1083], ["Ga", 0.5, 0.0, 0.1083], ["Ga", 0.6667, 0.3333, 0.1083], ["Ga", 0.8333, 0.6667, 0.1083], ["Ga", 0.8333, 0.1667, 0.1083], ["N", 0.1667, 0.6667, 0.1217], ["N", 0.3333, 1.0, 0.1217], ["N", 0.1667, 0.1667, 0.1217], ["N", 0.3333, 0.5, 0.1217], ["N", 0.5, 0.8333, 0.1217], ["N", 0.5, 0.3333, 0.1217], ["N", 0.6667, 0.6667, 0.1217], ["N", 0.8333, 1.0, 0.1217], ["N", 0.6667, 0.1667, 0.1217], ["N", 0.8333, 0.5, 0.1217], ["N", 0.0, 0.8333, 0.1217], ["N", 1.0, 0.3333, 0.1217], ["Ga", 0.1667, 0.6667, 0.1625], ["Ga", 0.3333, 1.0, 0.1625], ["Ga", 0.1667, 0.1667, 0.1625], ["Ga", 0.3333, 0.5, 0.1625], ["Ga", 0.5, 0.8333, 0.1625], ["Ga", 0.5, 0.3333, 0.1625], ["Ga", 0.6667, 0.6667, 0.1625], ["Ga", 0.8333, 1.0, 0.1625], ["Ga", 0.6667, 0.1667, 0.1625], ["Ga", 0.8333, 0.5, 0.1625], ["Ga", 0.0, 0.8333, 0.1625], ["Ga", 1.0, 0.3333, 0.1625], ["N", 0.0, 0.5, 0.1759], ["N", 0.1667, 0.8333, 0.1759], ["N", 0.0, 0.0, 0.1759], ["N", 0.1667, 0.3333, 0.1759], ["N", 0.3333, 0.6667, 0.1759], ["N", 0.3333, 0.1667, 0.1759], ["N", 0.5, 0.5, 0.1759], ["N", 0.6667, 0.8333, 0.1759], ["N", 0.5, 0.0, 0.1759], ["N", 0.6667, 0.3333, 0.1759], ["N", 0.8333, 0.6667, 0.1759], ["N", 0.8333, 0.1667, 0.1759], ["Ga", 0.0, 0.5, 0.2167], ["Ga", 0.1667, 0.8333, 0.2167], ["Ga", 0.0, 0.0, 0.2167], ["Ga", 0.1667, 0.3333, 0.2167], ["Ga", 0.3333, 0.6667, 0.2167], ["Ga", 0.3333, 0.1667, 0.2167], ["Ga", 0.5, 0.5, 0.2167], ["Ga", 0.6667, 0.8333, 0.2167], ["Ga", 0.5, 0.0, 0.2167], ["Ga", 0.6667, 0.3333, 0.2167], ["Ga", 0.8333, 0.6667, 0.2167], ["Ga", 0.8333, 0.1667, 0.2167], ["N", 0.1667, 0.6667, 0.2301], ["N", 0.3333, 1.0, 0.2301], ["N", 0.1667, 0.1667, 0.2301], ["N", 0.3333, 0.5, 0.2301], ["N", 0.5, 0.8333, 0.2301], ["N", 0.5, 0.3333, 0.2301], ["N", 0.6667, 0.6667, 0.2301], ["N", 0.8333, 1.0, 0.2301], ["N", 0.6667, 0.1667, 0.2301], ["N", 0.8333, 0.5, 0.2301], ["N", 0.0, 0.8333, 0.2301], ["N", 1.0, 0.3333, 0.2301], ["H", 0.3333, 1.0, 0.2513], ["H", 0.1667, 0.1667, 0.2513], ["H", 0.3333, 0.5, 0.2513], ["H", 0.5, 0.8333, 0.2513], ["H", 0.6667, 0.6667, 0.2513], ["H", 0.6667, 0.1667, 0.2513], ["H", 0.8333, 0.5, 0.2513], ["H", 0.0, 0.8333, 0.2513], ["H", 1.0, 0.3333, 0.2513], ["O", 0.3137, 0.5044, 0.6987], ["B", 0.1237, 0.9697, 0.9296], ["N", 0.3508, 0.5834, 0.8923], ["B", 0.2593, 0.741, 0.9507], ["B", 0.5927, 0.7308, 0.9552], ["B", 0.6717, 0.5305, 0.7667], ["O", 0.1069, 0.4366, 0.7815], ["N", 0.8967, 0.6835, 0.6228], ["N", 0.9936, 0.6695, 0.9173], ["O", 0.0464, 0.2778, 0.8202], ["O", 0.1134, 0.6384, 0.8785], ["N", 0.198, 0.1162, 0.9362], ["N", 0.6018, 0.8372, 0.6304], ["O", 0.0405, 0.3812, 0.6564], ["O", 0.9328, 0.1931, 0.6229], ["B", 0.2778, 0.2372, 0.8695], ["O", 0.8678, 0.1782, 0.8737], ["N", 0.1082, 0.2546, 0.9617], ["B", 0.163, 0.0558, 0.6377], ["B", 0.2495, 0.513, 0.782], ["O", 0.6963, 0.9319, 0.8631], ["B", 0.5508, 0.3975, 0.6285], ["N", 0.244, 0.7137, 0.9208], ["B", 0.6008, 0.4175, 0.7161], ["B", 0.1942, 0.1094, 0.7426], ["B", 0.5716, 0.1792, 0.8145], ["B", 0.0124, 0.3394, 0.7994], ["O", 0.172, 0.0966, 0.6648], ["B", 0.7266, 0.5094, 0.9466], ["O", 0.0534, 0.0554, 0.7452], ["O", 0.4343, 0.1054, 0.8216], ["O", 0.2964, 0.0766, 0.6258], ["B", 0.8012, 0.7859, 0.7812], ["N", 0.3266, 0.93, 0.6966], ["N", 0.1876, 0.3388, 0.6238], ["B", 0.6117, 0.6063, 0.8502], ["B", 0.838, 0.588, 0.7313], ["B", 0.4133, 0.591, 0.7442], ["B", 0.9943, 0.7452, 0.6917], ["N", 0.8478, 0.4363, 0.6625], ["O", 0.6017, 0.5477, 0.8757], ["O", 0.9843, 0.0224, 0.6974], ["N", 0.6947, 0.5078, 0.7372], ["O", 0.1916, 0.8031, 0.9625], ["B", 0.8661, 0.5222, 0.8479], ["O", 0.7796, 0.8971, 0.7825], ["B", 0.0486, 0.3004, 0.6347], ["B", 0.4787, 0.2971, 0.9524], ["O", 0.3192, 0.6051, 0.7601], ["O", 0.3261, 0.4889, 0.8015], ["O", 0.4622, 0.3303, 0.7204], ["O", 0.1573, 0.258, 0.6961], ["O", 0.5296, 0.5994, 0.9581], ["N", 0.4534, 0.4301, 0.6213], ["O", 0.0082, 0.8704, 0.9431], ["O", 0.0029, 0.4039, 0.8927], ["O", 0.5125, 0.5264, 0.8307], ["B", 0.6954, 0.0115, 0.9581], ["O", 0.4516, 0.1992, 0.9317], ["O", 0.5157, 0.9147, 0.6686], ["B", 0.8533, 0.731, 0.6462], ["B", 0.1788, 0.7565, 0.805], ["O", 0.3247, 0.147, 0.8762], ["B", 0.3199, 0.3848, 0.636], ["O", 0.4265, 0.8956, 0.8333], ["B", 0.0294, 0.5003, 0.8717], ["O", 0.6916, 0.6578, 0.7747], ["O", 0.8861, 0.5961, 0.7031], ["O", 0.0653, 0.6867, 0.789], ["B", 0.2986, 0.4599, 0.877], ["B", 0.223, 0.933, 0.7122], ["O", 0.6553, 0.4145, 0.6905], ["N", 0.4572, 0.9714, 0.6239], ["N", 0.9089, 0.992, 0.8508], ["B", 0.7877, 0.3987, 0.6348], ["B", 0.8294, 0.0508, 0.8634], ["B", 0.7607, 0.1716, 0.7867], ["B", 0.3208, 0.9593, 0.6272], ["B", 0.5225, 0.9044, 0.6389], ["B", 0.3157, 0.1089, 0.9244], ["O", 0.249, 0.688, 0.8123], ["B", 0.9469, 0.262, 0.8951], ["O", 0.72, 0.7365, 0.8441], ["O", 0.4374, 0.4824, 0.7508], ["B", 0.9569, 0.7263, 0.9413], ["N", 0.7285, 0.5122, 0.9165], ["N", 0.649, 0.3631, 0.6254], ["B", 0.9521, 0.014, 0.7251], ["B", 0.9758, 0.7178, 0.7762], ["B", 0.3633, 0.9647, 0.8224], ["O", 0.9311, 0.8035, 0.7865], ["N", 0.6774, 0.8669, 0.9599], ["B", 0.6191, 0.7512, 0.6518], ["B", 0.791, 0.9838, 0.7611], ["N", 0.8371, 0.1334, 0.9606], ["O", 0.0487, 0.0045, 0.6225], ["B", 0.2666, 0.3792, 0.6856], ["O", 0.3381, 0.3624, 0.8826], ["O", 0.4888, 0.6825, 0.7228], ["B", 0.4304, 0.5726, 0.8189], ["N", 0.3607, 0.2978, 0.9674], ["B", 0.4461, 0.6263, 0.6964], ["O", 0.3348, 0.6938, 0.9642], ["B", 0.3772, 0.7608, 0.8251], ["B", 0.4229, 0.9254, 0.6832], ["B", 0.7025, 0.4293, 0.8114], ["O", 0.254, 0.0419, 0.7303], ["N", 0.1921, 0.8226, 0.6251], ["N", 0.1543, 0.1898, 0.8526], ["N", 0.8457, 0.6319, 0.9595], ["O", 0.9337, 0.6573, 0.7506], ["B", 0.9712, 0.1969, 0.9468], ["O", 0.73, 0.7279, 0.6514], ["B", 0.0538, 0.0415, 0.8547], ["B", 0.9964, 0.4769, 0.6556], ["O", 0.2314, 0.8944, 0.8114], ["B", 0.1344, 0.301, 0.8417], ["O", 0.2046, 0.4305, 0.8548], ["O", 0.6469, 0.3084, 0.8259], ["O", 0.4586, 0.7026, 0.8276], ["O", 0.8092, 0.5429, 0.8237], ["B", 0.3075, 0.6501, 0.9069], ["N", 0.2295, 0.9695, 0.91], ["O", 0.9611, 0.4763, 0.8464], ["O", 0.086, 0.8214, 0.7112], ["O", 0.2958, 0.6584, 0.6226], ["N", 0.6199, 0.3944, 0.9631], ["O", 0.7772, 0.0966, 0.7659], ["O", 0.6504, 0.4295, 0.7854], ["B", 0.7699, 0.8692, 0.8519], ["O", 0.8182, 0.9603, 0.7341], ["O", 0.8739, 0.3945, 0.6149], ["N", 0.9742, 0.7734, 0.6647], ["O", 0.5799, 0.0224, 0.9629], ["B", 0.867, 0.5745, 0.9035], ["O", 0.0965, 0.9539, 0.8669], ["O", 0.9737, 0.2063, 0.918], ["B", 0.1203, 0.6858, 0.9055], ["B", 0.0288, 0.7223, 0.6404], ["O", 0.2756, 0.2414, 0.7534], ["N", 0.0788, 0.6184, 0.6474], ["B", 0.3899, 0.3494, 0.7417], ["B", 0.2175, 0.2274, 0.9541], ["O", 0.5191, 0.6792, 0.6726], ["B", 0.2161, 0.0139, 0.8827], ["B", 0.2034, 0.6933, 0.6318], ["O", 0.3413, 0.377, 0.6637], ["O", 0.8722, 0.2928, 0.7955], ["B", 0.7931, 0.4785, 0.684], ["B", 0.1035, 0.1251, 0.685], ["O", 0.6273, 0.1251, 0.7962], ["B", 0.6959, 0.5228, 0.8879], ["N", 0.8246, 0.5425, 0.8747]]}, "definitions": "The barrier for holes is the channel's valence edge less the insulator's, and that for electrons is the insulator's conduction edge less the channel's. By our own rule, the glass's valence edge passes over one filled level for every 20 anions, which in oxides usually puts it 0.2 to 0.7 eV under the highest, and with nitrogen can put it further. Its conduction edge passes over up to as many empty levels that are spread over fewer than ten atoms.", "run_times": ["r²SCAN and HSE06 on the channel's crystal (4 atoms): 11 s on 16 vCPUs (Intel Xeon).", "melt, quench and vibrations of the glass with PET-MAD, 6 runs (136 atoms): 3,403 to 3,578 s each on 4 vCPUs (AMD EPYC).", "r²SCAN relaxation of the glass in the DFT code, 6 runs (136 atoms): 225 to 454 s each on 16 vCPUs (AMD EPYC).", "levels of the glass in the DFT code, once with HSE06 and twice with dielectric-dependent PBE0, 6 runs (136 atoms): 219 to 426 s each on 16 vCPUs (AMD EPYC, Intel Xeon).", "melt and quench of the insulator on the channel with PET-MAD, 10 runs (321 atoms): 818 to 4,338 s each on 16 vCPUs (AMD EPYC, Intel Xeon).", "r²SCAN relaxation of the stack in the DFT code, 10 runs (411 atoms): 404 to 1,639 s each on 16 vCPUs (AMD EPYC, Intel Xeon)."]}